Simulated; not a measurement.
{"formula": "Rb2Si2S5", "space_group": "C2/c", "property": "dielectric response", "method": {"name": "r²SCAN perturbation theory for the field, and r²SCAN+rVV10 finite displacements for the vibrations, at 0 K", "program": "dft", "known_error": "In our tests against measurements, in r²SCAN, electronic permittivities of main-group and closed-shell compounds were typically 4% too high (65 crystals), and static ones under 20 were 4% off (85, mostly measured at room temperature)."}, "notes": ["The indices and the reflectance, at normal incidence, hold well below the gap and above the vibrations, and the polarisability is by Clausius and Mossotti's relation. A single permittivity is a mean over directions, and the single index and the reflectance follow from the mean electronic permittivity. The principal indices are listed lowest first, and the birefringence is their spread.", "Tensors have x along a and y in the plane of a and b, and a Born tensor is that of the atom at its site's listed position, with a row for each direction of the field. An element's sites are numbered in the structure's order.", "The listed frequencies are harmonic, at Γ and transverse, with each degenerate set given once. Stability away from Γ wasn't calculated.", "The remaining notes are on the crystal's structure and ground state.", "The gap in r²SCAN+rVV10 is typically 20 to 30% too narrow, by our tests."], "values": {"static_permittivity": 6.35, "electronic_permittivity": 3.52, "ionic_permittivity": 2.83, "refractive_index": 1.88, "principal_refractive_indices": [1.868, 1.879, 1.884], "birefringence": 0.016, "reflectance_below_the_gap": 0.093, "electronic_polarisability_Å3_per_formula_unit": 26.8, "static_permittivity_tensor": [[6.55, 0, 0.06], [0, 6.59, 0], [0.06, 0, 5.92]], "electronic_permittivity_tensor": [[3.55, 0, -0.01], [0, 3.53, 0], [-0.01, 0, 3.49]], "born_charges_e": [{"site": "Rb1", "mean": 1.35, "tensor": [[1.35, -0.01, -0.03], [-0.09, 1.42, -0.09], [0.17, -0.21, 1.28]]}, {"site": "Rb2", "mean": 1.24, "tensor": [[1.25, -0.04, -0.09], [-0.13, 1.2, 0.03], [-0.24, -0.19, 1.27]]}, {"site": "Si1", "mean": 2.29, "tensor": [[2.39, -0.24, -0.27], [-0.2, 2.29, 0.29], [-0.17, 0.15, 2.19]]}, {"site": "Si2", "mean": 2.25, "tensor": [[2.29, 0.14, 0.3], [0.15, 2.27, 0.26], [0.13, 0.15, 2.18]]}, {"site": "S1", "mean": -1.27, "tensor": [[-1.27, 0, -0.61], [0, -1.33, 0], [-0.54, 0, -1.22]]}, {"site": "S2", "mean": -1.34, "tensor": [[-1.4, 0, 0.54], [0, -1.35, 0], [0.5, 0, -1.26]]}, {"site": "S3", "mean": -1.33, "tensor": [[-1.35, -0.5, -0.04], [-0.49, -1.33, -0.09], [0.01, -0.03, -1.31]]}, {"site": "S4", "mean": -1.65, "tensor": [[-1.73, 0.56, 0.62], [0.54, -1.66, -0.57], [0.45, -0.41, -1.58]]}, {"site": "S5", "mean": -1.29, "tensor": [[-1.33, 0, 0.08], [-0.01, -1.3, -0.57], [0.06, -0.53, -1.22]]}, {"site": "S6", "mean": -1.55, "tensor": [[-1.52, -0.51, -0.53], [-0.51, -1.55, -0.54], [-0.4, -0.43, -1.58]]}], "infrared_active_frequencies_cm-1": [34, 41, 42, 53, 58, 61, 71, 75, 76, 86, 86, 89, 96, 99, 102, 120, 126, 132, 140, 148, 150, 155, 155, 166, 175, 190, 191, 191, 208, 211, 212, 249, 249, 253, 266, 367, 380, 387, 390, 450, 455, 456, 508, 515, 525, 528, 536, 610, 612, 623, 643], "permittivity_that_each_adds": [0.01, 0.15, 0.15, 0.01, 0.18, 0.17, 0.04, 0.18, 0.24, 0.31, 0.29, 0.03, 0.13, 0.05, 0.15, 0.0, 0.0, 0.0, 0.02, 0.07, 0.05, 0.0, 0.06, 0.0, 0.01, 0.01, 0.01, 0.01, 0.0, 0.0, 0.0, 0.01, 0.01, 0.01, 0.0, 0.0, 0.0, 0.0, 0.0, 0.0, 0.0, 0.0, 0.1, 0.08, 0.09, 0.0, 0.02, 0.05, 0.05, 0.05, 0.0], "other_optical_frequencies_cm-1": [40, 43, 44, 45, 53, 58, 58, 67, 68, 73, 74, 76, 77, 79, 82, 89, 89, 100, 116, 130, 132, 143, 150, 150, 157, 161, 166, 166, 190, 192, 192, 208, 212, 213, 248, 249, 253, 265, 366, 381, 387, 389, 451, 455, 456, 508, 520, 526, 534, 537, 608, 609, 612, 636], "highest_polar_longitudinal_frequency_cm-1": 643}, "structure": {"cell": {"a": 15.058, "b": 15.126, "c": 9.01, "beta": 106.72}, "sites": [["Rb", "8f", 0.1345, 0.071, 0.1381], ["Rb", "8f", 0.1547, 0.3635, 0.3743], ["Si", "8f", 0.0646, 0.2054, 0.6181], ["Si", "8f", 0.1057, 0.3718, 0.9005], ["S", "4e", 0, 0.5464, 0.25], ["S", "4e", 0, 0.8797, 0.25], ["S", "8f", 0.0423, 0.2856, 0.0324], ["S", "8f", 0.117, 0.1298, 0.4764], ["S", "8f", 0.1699, 0.2876, 0.7649], ["S", "8f", 0.2046, 0.4454, 0.0505]], "relaxed_in": "r²SCAN+rVV10", "starting_structure": "a calculated one from the Materials Cloud three-dimensional crystals database, as copied in the data set Massive Atomic Diversity"}, "ground_state": {"method": "r²SCAN+rVV10", "program": "dft", "energy_above_hull_meV_per_atom": 0, "magnetic_order": "none"}, "notes_on_the_results": {"notes": ["Of the 2.83 that the ions add to the mean permittivity, 0.31 comes from the vibration at 86 cm⁻¹ (kinetic energy 45% Rb, 44% S and 11% Si), 0.29 from that at 86 cm⁻¹ (54% S, 35% Rb and 11% Si) and 0.24 from that at 76 cm⁻¹ (90% Rb). The lowest vibration that adds 0.1 or more is at 41 cm⁻¹ (63% Rb and 32% S), and adds 0.15. The polar vibrations' mean frequency, weighted by what each adds and taken over inverse squares, is 76 cm⁻¹.", "The lowest optical vibration's kinetic energy is 64% Rb and 32% S, and the highest one's 65% Si and 35% S.", "The structure's symmetry forbids piezoelectricity."]}, "run_times": {"this_property": ["r²SCAN+rVV10 finite-difference Γ-point phonons with their ground state (36 atoms, 12 k-points): 16 min on 16 vCPUs (Intel Xeon).", "r²SCAN DFPT permittivity and Born charges with their ground state (36 atoms, 12 k-points, further k-points of its own for the field's response): 79 s on 16 vCPUs (Intel Xeon).", "Together these used 4.5 vCPU-hours."]}}